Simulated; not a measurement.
{"formula": "CsPb2Br5", "space_group": "I4/mcm", "property": "the gap in a hybrid made for molecules, with unscreened exchange at long range", "method": {"name": "a long-range corrected hybrid, starting from the crystal as relaxed in r²SCAN+rVV10", "program": "dft", "settings": {"hybrid": "CAM-B3LYP"}, "run_in": "CAM-B3LYP", "as_run": ["The DFT code calculated the crystal as relaxed in r²SCAN+rVV10, with no atom moved, in CAM-B3LYP, which has 19% exact exchange at short range and 65% at long range, with parameters fitted to molecules."], "in_general": "CAM-B3LYP (Yanai et al., 2004) and LC-ωPBE (Vydrov and Scuseria, 2006) lack a crystal's screening. Spin–orbit coupling and zero-point motion are left out. Allowing for those, in our tests CAM-B3LYP's gaps were 1 to 3 eV too wide in semiconductors and main-group oxides, and LC-ωPBE's 4 to 5, reaching 5 and 7 with partly filled d shells. CAM-B3LYP was within about 1 eV in alkali halides and alkaline-earth fluorides. The DFT code gives the levels and the moments. Our own scripts find the band edges, taking levels between the k-mesh's points from a like hybrid of shorter range.", "caveats": ["Spin–orbit coupling, which is left out, may narrow this gap. In our tests on 186 insulators with lead, pooled over methods from PBE and r²SCAN to hybrids and G₀W₀, it took 0.3 eV off the gap in the median, and up to 1.4."]}, "notes": ["The DFT code calculated the crystal as relaxed in r²SCAN+rVV10, with no atom moved, in CAM-B3LYP, which has 19% exact exchange at short range and 65% at long range, with parameters fitted to molecules."], "values": {"band_gap_by_CAM-B3LYP_in_eV": 6.51}, "structure": {"cell": {"a": 8.452, "c": 14.983}, "sites": [["Cs", "4a", 0, 0, 0.25], ["Pb", "8h", 0.1653, 0.6653, 0], ["Br", "4c", 0, 0, 0], ["Br", "16l", 0.1527, 0.6527, 0.3691]], "relaxed_in": "r²SCAN+rVV10", "starting_structure": "a calculated one from the Materials Project"}, "notes_on_the_results": {"notes": ["Band gap (CAM-B3LYP): 6.51 eV, indirect, from a point near k = (0.53, 0, 0.02) to the zone-boundary point k = (0, 0, 1). The least direct gap is 6.77 eV, at a point near k = (0.07, 0.07, 1). Spin–orbit coupling, which is left out, may narrow this gap. In our tests on 186 insulators with lead, pooled over methods from PBE and r²SCAN to hybrids and G₀W₀, it took 0.3 eV off the gap in the median, and up to 1.4. r²SCAN+rVV10's own gap is 3.40 eV, and its least direct gap is 3.63 eV. Here k is in the reciprocal axes of the conventional cell."]}, "run_times": {"this_calculation": ["CAM-B3LYP single point (16 atoms, 16 k-points): 48 s on 16 vCPUs (AMD EPYC).", "The DFT code, double-range-separated hybrid single point with band energies (16 atoms, 16 k-points, bands at 5 k-points): 2.8 min on 16 vCPUs (AMD EPYC).", "Together these used 58 vCPU-minutes."]}}